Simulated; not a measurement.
{"formula": "Sr2ZnS3", "space_group": "Pnma", "property": "point defect", "of": {"defect": "Sr on Zn's site"}, "method": {"name": "DD-RSH-CAM supercell at one k-point, with the atoms held where r²SCAN left them after a search in PBEsol, and corrected for its size", "program": "VASP 6.6.1, with our DFT code for the band gap and the permittivities, and pydefect 0.10.1 for the correction"}, "notes": ["Charges from +2 to −2 were calculated, in a supercell of 96 atoms whose images lie 11.8 Å apart. There, at one mean-value k-point, away from Γ, VASP relaxed 17 defect structures with PBEsol, and then, with r²SCAN, the best at each charge that the defect held. A relaxation stops, often at its first step in the second functional, once it is predicted to gain under 4 meV more in the first or 8 meV in the second, and that gain is counted. One that runs out of steps may have up to 50 meV left. The size correction (after Kumagai and Oba) uses a static permittivity of 11.5 to 12.2 by axis.", "An electron that might trap itself beside it wasn't sought. This Sr has no valence electron left to give once the defect's charge is 0, so at +2 the further holes are on the host's atoms. Only the nearest neighbours are listed, so longer bonds may be left out.", "The remaining notes are on the crystal's structure and ground state.", "The gap in r²SCAN is typically 20 to 30% too narrow, by our tests."], "caution": "Some of these results are doubtful; see the notes after them.", "structure": {"cell": {"a": 8.481, "b": 4.072, "c": 16.438}, "sites": [["Sr", "4c", 0.0804, 0.25, 0.2149], ["Sr", "4c", 0.2424, 0.25, 0.9579], ["Zn", "4c", 0.128, 0.25, 0.6338], ["S", "4c", 0.0061, 0.25, 0.4006], ["S", "4c", 0.1812, 0.25, 0.7737], ["S", "4c", 0.3737, 0.25, 0.5719]], "relaxed_in": "r²SCAN", "starting_structure": "a calculated one from the Materials Project"}, "values": {"host_band_gap_eV": 4.07, "stable_charges": [2, 1, 0], "transition_levels": [{"charges": "+2/+1", "above_valence_band_eV": 0.28, "below_conduction_band_eV": 3.79}, {"charges": "+1/0", "above_valence_band_eV": 0.45, "below_conduction_band_eV": 3.62}]}, "ground_state": {"method": "r²SCAN", "program": "our DFT code", "energy_above_hull_meV_per_atom": 36, "magnetic_order": "none"}, "notes_on_the_results": {"notes": ["VASP then ran DD-RSH-CAM on three of the defect's structures and on the perfect cell, with the atoms held. Those are the states that were stable in r²SCAN or might become so, and the hybrid hasn't tested any other charge. The valence-band top is the perfect cell's highest level, moved by r²SCAN's step from its k-point to the true top, and the gap of 4.1 eV is DD-RSH-CAM's by our DFT code. DD-RSH-CAM's share of exact exchange falls from 100% at short range to 21% at long range, which is the inverse of the crystal's electronic permittivity, and is half way between at 0.4 Å.", "As the Fermi level rises through the gap, the defect's charge goes from +2 to +1, then 0. (+2/+1) lies 0.28 eV above the valence-band top and 3.79 eV below the conduction-band bottom. (+1/0) lies 0.45 eV above the valence-band top and 3.62 eV below the conduction-band bottom. No negative state was found to be stable in the gap.", "Counting from the valence-band top, the study from r²SCAN's energies, in HSE06's gap of 3.4 eV, has (+1/0) at 0.33 eV. That puts (+1/0) 3.05 eV below HSE06's conduction-band bottom. That study's energy at a charge of +1 isn't plain r²SCAN's, whose self-interaction tends to spread a carrier. The trapped hole's energy is taken from its orbital, as calculated in the same structure without that carrier.", "At a charge of 0, it has 4 S at 2.69 to 2.78 Å, where Zn had 4 S at 2.32 to 2.40 Å, and lies 0.4 Å off the site. At a charge of +1, with one unpaired electron and 85% of the atoms' spin on two S, it has 5 S at 2.72 to 3.29 Å, where Zn had 4 S at 2.32 to 2.40 Å, and lies 0.5 Å off the site, and one S atom has moved 1.0 Å away from the defect's site. At a charge of +2, it has 6 S at 2.62 to 3.08 Å and 1 Sr at 3.06 Å, where Zn had 4 S at 2.32 to 2.40 Å, and lies 1.2 Å off the site, and 2 S atoms have moved 0.7 to 0.8 Å towards the defect's site, and two S have formed a bond of 2.16 Å.", "With self-interaction taken out, the study in r²SCAN traps a hole 0.33 eV from the valence-band top, at a charge of +1. Methods can differ by half an eV or more on such a carrier, even on one structure.", "That near the valence-band top, and at so high a charge, (+2/+1) may not lie in the gap at all, given the error of the correction for the cell's size.", "The charge +1 is stable by only 0.08 eV, which is within this method's error, so it may not be stable at all."], "on_the_method": {"known_error": "This sort of defect wasn't checked systematically, but donors' levels deeper than 0.1 eV were 0.4 eV from measured ones on average, and anion vacancies' 0.2 eV."}}, "run_times": {"this_property": ["Our DFT code, r²SCAN DFPT permittivity and Born charges with their ground state (24 atoms, 30 k-points, further k-points of its own for the field's response): 67 s on 16 vCPUs (AMD EPYC).", "Our DFT code, RPA@r²SCAN dielectric matrix at one q-point with its ground state (24 atoms, 2 k-points, 2,368 empty bands, 100 eV screening cutoff): 2.5 min on 16 vCPUs (AMD EPYC).", "Our DFT code, DD-RSH-CAM single point (24 atoms, 24 k-points): 1.7 min on 32 vCPUs (AMD EPYC).", "Our DFT code, r²SCAN single point (24 atoms, 16 k-points): 11 s on 4 vCPUs (AMD EPYC 9R45).", "Our DFT code, HSE06 single point (24 atoms, 24 k-points): 1.8 min on 32 vCPUs (AMD EPYC).", "Our DFT code, r²SCAN single point with band energies (24 atoms, 32 k-points, bands at 4 k-points): 33 s on 4 vCPUs (AMD EPYC).", "Our DFT code, r²SCAN DFPT Γ-point phonons, permittivity and Born charges with their ground state (24 atoms, 30 k-points, further k-points of its own for the field's response): 2.3 min on 16 vCPUs (AMD EPYC).", "pydefect, finite-size charge corrections, 22 runs: 2 to 10 s each on 4 vCPUs, summing to 68 s.", "Its runs, timed or not, include those on the perfect crystal, and the semilocal search for the defect's structures."]}}